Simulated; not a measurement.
{"film": "Ni", "face": "Ni(111)", "precursor": "Ni(acac)2", "co_reactants": ["CH3CH2I", "H2"], "abbreviations": {"Hacac": "acetylacetone (enol), C5H8O2", "acac": "acetylacetonate, C5H7O2"}, "about": "A calculated cycle of thermal atomic layer deposition (ALD), in growth on one face of the film itself, so it says nothing of nucleation on another material. Its values are calculated, and use a measurement only where they say so. The precursor and the process may never have been tried, and volatility wasn't calculated. * marks an adsorbed species, (g) a gas and (s) a solid. Formulas show which atoms are joined, and no multiple bonds.", "caveat": "In rev-vdW-DF2's tests of this slab with Cl, CO and an adatom, a finer k-mesh than the energies' moved an energy of adsorption by up to 0.01 eV (0.8%), a wider cell (where the site was the same) by 0.007 eV (0.4%), and more held layers by 0.01 eV (0.6%), where the percentages are of those energies' mean size. r²SCAN+rVV10 makes the clean slab a stronger magnet than rev-vdW-DF2 does (0.81 μB an atom against 0.65), and can stand apart on it: counted from CH₄ and H₂, it puts a C atom 0.48 eV higher, against at most 0.13 on the pure metals without spin.", "series": ["Thermal ALD on Ni(111) with CH3CH2I and then H2, in which the metal's precursor changes", "Thermal ALD on Ni(111) from Ni(acac)2, in which the co-reactant changes", "Thermal ALD from Ni(acac)2 and CH3CH2I and then H2, in which the film or its face changes"], "conditions": "Ni(acac)2 at 10 Pa for 2 s, then CH3CH2I at 100 Pa for 10 s, then H2 at 100 Pa for 10 s, each followed by 5 s in vacuum.", "method": {"slab": "The slab was cut from the crystal at rev-vdW-DF2's lattice (a = 3.497 Å), and is 6.1 Å thick, with its lowest 50% of atoms held. It's a magnet in rev-vdW-DF2, with up to 0.7 μB on an atom, and the learned potentials that proposed its structures take no spin.", "dft": "Plane-wave PAW DFT in our DFT code. Each adsorbed fragment and each step was calculated alone on a slab about 11 to 14 Å wide. Learned potentials proposed poses and paths, and rev-vdW-DF2 gave the structures and the adsorbates' harmonic vibrations. r²SCAN+rVV10, optB88-vdW and RPBE are single points on those. optB88-vdW is close kin to rev-vdW-DF2, so their agreement shows little. RPBE has no dispersion, and can leave a molecule unbound on those structures, which acts as a false barrier to its landing, so its kinetics means little for bulky precursors.", "network": "The steps were listed by rule: the loss of each ligand, the scissions of small fragments, chosen transfers of H and of ligands, and the ways to volatile products. A step outside that list may be faster. A metal complex or silane that any of our cycles doses is taken only in the pose in which it lands, even where a step makes it on the face. Some have a form that is lower by 0.2 to about 2 eV, so such a step can be far too slow. A larger ligand breaks down only by the one or two routes that a rough search with the learned potential PET-MAD found easiest, and takes H in one order. That choice matters: for one Ru precursor, adding other cycles' carbon fragments cut the growth 7 to 600 times, and the precursor's own deposition thousands of times.", "rates": "Harmonic transition-state theory, on the adsorbates' own modes less a saddle's lowest, with those under 50 cm⁻¹ raised to that, and ideal gases with their full entropy. There's no tunnelling, and equivalent paths count once. Diffusion and a molecule's landing in its adsorbed state are assumed to have no barrier. An atom joins or leaves a solid, with no barrier, as a bare adatom. On a flat face a lone one usually lies well above the solid, so the last ligand may leave more easily at a real step or island. A metal atom can also do so with one of the face's O, as at a kink, and in a further run with one halogen. Either can give etching, which may or may not be real. Where DFT's layers of a compound film's own elements, or of Al or Zn, gather into islands, atoms also pass straight between those and the solids, which can speed etching as well as growth, though a step's values are a lone adatom's. Other atoms first have to leave theirs.", "simulation": "Our own mean-field rate equations, with 15 sites a nm² and nothing fitted to measurements, ran from the clean face for up to 100 cycles. Residues can go on building up for thousands, so even a growth that isn't marked as still changing may later fall, or stop. By-products never return, one with a metal, Si or B but no C or H leaves no faster than its vapour pressure in that functional allows (where it isn't also a reactant, and the calculated solids and 100 Pa of O2 can make it up; RPBE's is often many powers of ten above the others', and can give false etching), and the face keeps its structure. In a cycle, residues stay on top and block the face, and a solid that their chemical potentials favour is only noted. The precursor was also run by itself, on the steps that all its cycles on this face share, and once more with its metal's carbides, nitrides, oxides and phosphides free to grow and one atomic layer of the film within reach. Any carbon of its own can also become graphite, with no barrier, in a third such run, and in no other. In those three its own O, and its N except on a nitride, are crowded as its other fragments are. No other solid has a surface of its own, so the model can miss the growth of an oxide that ends a real window. The cycles ended sooner only where they repeated exactly, or were very slow to integrate. Any others are marked as still changing if their deposit varied by over 5% plus 0.005 atoms a nm² in the last 30, unless they swing. A swing's mean can depend on the time steps. Bare foreign adatoms that are under 1e-20 a site name no solid, unless the face also holds islands of them, or bare carbon chains.", "crowding": "A fragment's binding weakens as in DFT's layers of it, or of one with the same two or more atoms other than H, and steeply beyond the densest, which a small cell can make too sharp for a large ligand. Any other, and NH3, is raised by the layer's spreading pressure times its van der Waals footprint, and if it's volatile by at most its binding. Any attraction in DFT's layers is left out, unless single atoms gather into islands. A gas with a calculated vapour pressure counts as volatile above 1e-4 Pa, a sharp switch that can itself start or stop the growth. Only this cycle's own layers lend their curves, so another cycle on this face may crowd the same fragment differently. A molecule that may lie on top of the layer takes almost no room, so one that evaporates slowly can pile up past a layer. A metal complex's saddle is raised as its reactants are, and any other by the mean of its two sides. There are no hydrogen bonds between unlike species, so NH3 and H2O are hindered too much. In 5678 of our rev-vdW-DF2 calculations of a fragment or a saddle in a layer of another, made after this rule was chosen, the mean rise was 0.52 eV, and 0.80 eV by this rule, whose mean error was 0.50 eV (77% of the rises' mean size). 40% of those layers were of O, CO, Cl or F, and 75% on pure metals. A full layer can jam, since a step's products need their whole size in it, which can give a false lack of growth. Growth can be very sensitive to those sizes: making one residue 7% smaller cut one cycle's a hundredfold, and giving fragments that differ only in H their own sizes, in place of one, moved some onsets by over 200 K, in several functionals alike. The model also assumes that H crowds only H, that bare metal atoms crowd only each other, that a co-reactant's own O, N, halogen, Si, B, Al or Zn species crowd only each other (but for O beside a halide or oxide precursor), and that all the rest crowd each other. In DFT's layers those groups do crowd each other. The assumption stands in for a real layer's defects and for reactions on top of it, so the groups' amounts can add up to more than a real face holds. One further run has a single group. Where a layer was calculated in two cells, and its lone fragment binds more strongly in the wider one than in the narrower, that gain is left out, as is any smaller repulsion."}, "checks_against_measurements": ["This model missed our pass mark against published processes (70% of each outcome right, and temperatures within 50 K, better than guessing their median and 75% in order). So did an earlier version, whose cases guided its changes. It ran at its own doses, on flat faces, and is fitted to no case, but wasn't built blind to any. Growth counted, self-limited or not, at any temperature that the paper tried, unless one foreign solid stayed favoured. The figures are rev-vdW-DF2's. Its new cases are too few for a pass. Of 6 processes that grew the metal, it grew it in 3, but all of those are just old cases with one more dose. In 6 that grew an oxide or a nitride, it grew no metal, but nothing else either. For 7 precursors, its temperatures of decomposition were a mean 219 K from the published ones (42% of the absolute temperature; +162 K with its sign), or 120 K (23%; +40 K) if their carbon can become graphite, against 85 K for guessing their median. Many of the published ones are only upper bounds, and one is disputed. On the old cases, which are no test of the changes, it grew the metal in 19 of the 24 that did (RPBE in 4, and rev-vdW-DF2 in 2 if every adsorbate crowds every other), and wrongly in 3 of the 11 that didn't. It was off by 78 K (16%; +58 K) in 18 lowest reported temperatures of growth, against 47 K for guessing, and by 267 K (50%; +255 K) in 8 of decomposition, or 126 K (24%; +37 K) with graphite, against 86 K. Temperatures outside 50 to 650 °C count as those ends, and without graphite 9 of the 15 precursors didn't decompose below 650 °C. Most of the processes that grew the metal burn the ligands of Ru, Rh or Ir, and none confirms the model's growth from a chloride, or of a silicide or an aluminide.", "The model also missed our pass mark on published processes for Co, Cu, Ni, Pt, W and four nitrides, with no silicide or aluminide among them. They were listed beforehand, but the model was then changed after runs on closely related cycles, and a few weren't calculated. In rev-vdW-DF2 it grew the metal in 13 of 15 that did (7 if every adsorbate crowds every other, and 4 in RPBE), though two of those were only a Cu precursor's own decomposition. The count stayed at 13 until more of nitrogen's steps were added, which made it 14, but that came after these results had been seen, so the gain is no test. It grew the metal in just 2 of 12 more that had been set aside as poorer tests. It grew a conducting nitride in 2 of 10 that did, and only from 450 °C. Of 28 that gave an oxide, another nitride or nothing, it wrongly grew the conductor in 11 (4 with that crowding), and nothing in 14. With O₂ or O₃ as the only co-reactant, all 12 processes of Co, Cu, Ni and W really gave oxides, but it gave the metal in 7. It was off by a mean 122 K (23% of the absolute temperature; +89 K with its sign) in 11 lowest reported temperatures of growth, most of all on the nitrides, against 79 K for guessing their median. In 11 temperatures of decomposition, many only bounds and none on Cu or Ni, it was off by 264 K (51%; +264 K), or 135 K (26%; +84 K) with graphite, against 66 K. Those figures count as 650 °C the 2 that didn't grow below that, and the 7 that didn't decompose (1 with graphite).", "Against the tabulated enthalpies of 26 whole reactions of 12 precursors (halides, carbonyls and RuO₄), for each molecule of precursor, the mean absolute error was 1.57 eV (47% of the mean size) in rev-vdW-DF2, 1.59 (47%) in r²SCAN+rVV10, 1.94 (57%) in optB88-vdW and 1.76 (52%) in RPBE. Every one was too far uphill in every method, so the methods' spread doesn't show this error. VASP repeated three of them in all but RPBE, and was a further 0.05 to 0.36 eV uphill (2% to 13% of the error). In rev-vdW-DF2, 93 differences between them of over 0.3 eV (5.1 on average) were 15% off, and 95% had the right sign. So rev-vdW-DF2 missed our pass mark (0.5 eV and 15%). For 3 that burn two precursors' ligands, the mean absolute error was 5.53 eV (8.9% of the mean size) in rev-vdW-DF2, 4.46 (7.1%) in r²SCAN+rVV10, 5.67 (9.1%) in optB88-vdW and 4.88 (7.8%) in RPBE. So rev-vdW-DF2 missed our pass mark (the same).", "Against 15 barriers of small molecules on Ru, Rh, Ir and NiAl, derived from measurements (three are those of functionals that match molecular beams, one of them RPBE), the mean absolute error was 0.41 eV (46% of the mean size) in rev-vdW-DF2, 0.50 (55%) in r²SCAN+rVV10, 0.35 (39%) in optB88-vdW and 0.16 (18%) in RPBE. On average rev-vdW-DF2 put the 7 from the gas 0.56 eV (77%) too low, the 5 splittings on the surface 0.29 eV (31%) too low and the 3 recombinations 0.28 eV (22%) too high. In rev-vdW-DF2, 29 differences between them of over 0.2 eV (0.87 on average) were 58% off, and 86% had the right sign. So rev-vdW-DF2 missed our pass mark (0.2 eV and 25%, with differences under 50% off and 85% right in sign). RPBE met it. Trends between faces are barely tested. No measured case had a halogen, a precursor or a large ligand, or was on Mo or a silicide.", "Against 9 binding energies of H, O and small molecules on Ru, Rh and Ir, derived from measurements, the mean absolute error was 0.33 eV (29% of the mean size) in rev-vdW-DF2, 0.49 (43%) in r²SCAN+rVV10, 0.33 (29%) in optB88-vdW and 0.29 (25%) in RPBE. In rev-vdW-DF2, all of them were too strong. RPBE's error is mostly that of NH₃ and two alkanes, which it binds too weakly or not at all. In rev-vdW-DF2, 7 differences between them of over 0.2 eV (0.61 on average) were 25% off, and 100% had the right sign. So rev-vdW-DF2 missed our pass mark (0.2 eV and 25%, with differences under 50% off and 85% right in sign). Trends between faces are barely tested. No measured case had a halogen, a precursor or a large ligand, or was on Mo or a compound."], "this_network": {"fragments": 58, "steps": {"with a saddle": 78, "with no saddle on their lowest proposed path": 1, "with an estimated top": 3, "dropped, since a fragment of theirs falls apart by itself": 4}, "layers": 12}, "how_steps_are_given": "Each functional's list is the reaction energy and the barrier (electronic, in eV), and log10 of the rate constant per second at 200, 300 and 400 °C. All are for the bare face, and count from reactants that lie apart, so crowding changes them. A rate is the constant times each reactant's coverage, and a landing's is for one site at its dose's pressure. The bonds and the prefactor are rev-vdW-DF2's, and the prefactor goes with the electronic barrier at 300 °C. The lists of fastest steps rank only scissions, chosen transfers and desorption, and not additions or most other reverse steps, which may be faster.", "cycle": {"simulation": "rev-vdW-DF2's at 300 °C", "outcome": "self-limited growth", "its last cycle's balance for each Ni atom, to two figures, without traces but with side reactions, which an endless supply of gas can make huge": "Ni(acac)2(g) + 0.057 CH3CH2I(g) + 2 H2(g) → Ni(s) + 1.5 C2H4(g) + 4 CO(g) + 3 CH4(g)", "route": "One closed route along that cycle's net flows, for one unit of Ni. Others run beside it, so its net reaction needn't be the balance. On balance this route takes up no CH3CH2I and H2.", "net": {"reaction": "Ni(acac)2(g) → Ni(s) + 5/2 C2H4(g) + 4 CO(g) + CH4(g)", "electronic energy, and free energy at 200, 300 and 400 °C with each gas at 1 bar, in eV": {"rev-vdW-DF2": [5.74, -0.73, -1.74], "r²SCAN+rVV10": [6.41, 0.95, -0.07, -1.07], "optB88-vdW": [5.53, 0.07, -0.95, -1.95], "RPBE": [4.08, -1.37, -2.39, -3.4]}, "by_other_methods": {"about": "Enthalpy at 298 K, partly from measurement. The gases and the solid's free atoms are in each method, in Gaussians, with rev-vdW-DF2's vibrations. The atoms condense by their elements' measured enthalpies of sublimation (CRC Handbook, 2000), and a compound forms from its elements in rev-vdW-DF2. It has no spin–orbit coupling, whose lowering of a heavy atom would put deposition further downhill. No rate or simulation uses it. Against the tabulated enthalpies of 12 reductions of gaseous halides and oxides by H₂, the mean absolute error was 0.46 eV (20% of the mean size) in ωB97M-V, 0.55 (23%) in ωB97M(2) and 0.35 (15%) in CCSD(T). So ωB97M-V missed our pass mark (0.5 eV and 15%). On the 26 reactions by which the slabs' methods were checked, the mean absolute error was 0.72 eV (21% of the mean size) in ωB97M-V, 0.85 (25%) in ωB97M(2) and 0.32 (9.4%) in CCSD(T). On the 3 that burn ligands, the mean absolute error was 1.68 eV (2.7% of the mean size) in ωB97M-V, 1.68 (2.7%) in ωB97M(2) and 0.32 (2.1%) in CCSD(T) (on the 1 that gave a value). No scored case had Rh or Ir. The double hybrid ωB97M(2) can break down on Ni and Co complexes: it gives 4.0 eV for Ni(CO)4 → Ni + 4 CO, over twice CCSD(T)'s 1.9. No scored case had Co.", "enthalpy_at_25_°C_eV": {"CCSD(T)": 3.63, "ωB97M-V": 3.62, "ωB97M(2)": 4.17}}}, "doses": [{"dose": "Ni(acac)2", "sum": "Ni(acac)2(g) → Ni(s) + 4 CO(g) + 7 H2(g) + 3 C2*", "steps": [{"step": "Ni(acac)2(g) → Ni(acac)2*", "rev-vdW-DF2": [-2.17, 0.0, 3.7, 3.7, 3.6], "r²SCAN+rVV10": [-2.93, 0.0, 3.7, 3.7, 3.6], "optB88-vdW": [-2.18, 0.0, 3.7, 3.7, 3.6], "RPBE": [1.53, 1.53, -20.2, -17.4, -15.4]}, {"step": "Ni(acac)2* → Ni(CH3C(O)CHC(CH2)O)(acac)* + H*", "rev-vdW-DF2": [-0.3, 0.44, 10.3, 10.9, 11.4], "r²SCAN+rVV10": [-0.62, 0.17, 13.0, 13.1, 13.1], "optB88-vdW": [-0.28, 0.49, 9.8, 10.5, 11.0], "RPBE": [-0.27, 0.43, 10.5, 11.1, 11.5], "bonds_at_the_saddle": "C–H 1.45 Å", "log10_prefactor": 14.8}, {"step": "Ni(CH3C(O)CHC(CH2)O)(acac)* → Ni(acac)* + CH3C(O)CHC(CH2)O*", "rev-vdW-DF2": [0.56, 0.98, 3.1, 5.0, 6.2], "r²SCAN+rVV10": [0.72, 1.06, 2.3, 4.2, 5.6], "optB88-vdW": [0.54, 0.96, 3.4, 5.2, 6.4], "RPBE": [-0.55, 0.63, 6.8, 8.0, 8.8], "bonds_at_the_saddle": "Ni–O 2.53 Å", "log10_prefactor": 13.6}, {"step": "Ni(acac)* → Ni(CH3C(O)CHC(CH2)O)* + H*", "rev-vdW-DF2": [-0.26, 0.46, 8.8, 9.4, 9.8], "r²SCAN+rVV10": [-0.41, 0.36, 9.8, 10.2, 10.5], "optB88-vdW": [-0.16, 0.6, 7.3, 8.1, 8.7], "RPBE": [0.6, 1.32, -0.3, 1.8, 3.3], "bonds_at_the_saddle": "C–H 1.45 Å", "log10_prefactor": 13.4}, {"step": "Ni(CH3C(O)CHC(CH2)O)* → Ni* + CH3C(O)CHC(CH2)O*", "rev-vdW-DF2": [0.57, 0.85, 4.1, 5.7, 6.8], "r²SCAN+rVV10": [0.6, 0.94, 3.2, 4.9, 6.1], "optB88-vdW": [0.65, 0.84, 4.2, 5.8, 6.8], "RPBE": [0.79, 0.92, 3.3, 5.0, 6.2], "bonds_at_the_saddle": "Ni–O 2.52 Å", "log10_prefactor": 13.1}, {"step": "CH3C(O)CHC(CH2)O* → CH2C(O)CHC(CH2)O* + H*", "times": "2", "rev-vdW-DF2": [-0.03, 0.59, 7.7, 8.6, 9.2], "r²SCAN+rVV10": [-0.01, 0.77, 5.8, 7.0, 7.9], "optB88-vdW": [0.06, 0.66, 7.0, 8.0, 8.7], "RPBE": [0.25, 0.73, 6.3, 7.4, 8.2], "bonds_at_the_saddle": "C–H 1.47 Å", "log10_prefactor": 13.8}, {"step": "CH2C(O)CHC(CH2)O* → CH2C(O)CHCO* + CH2*", "times": "2", "rev-vdW-DF2": [0.37, 0.98, 4.1, 5.8, 7.0], "r²SCAN+rVV10": [0.48, 1.06, 3.2, 5.1, 6.4], "optB88-vdW": [0.49, 1.02, 3.7, 5.4, 6.7], "RPBE": [0.43, 0.96, 4.3, 5.9, 7.1], "bonds_at_the_saddle": "C–C 2.04 Å", "log10_prefactor": 14.4}, {"step": "CH2C(O)CHCO* → CH2C(CH)O* + CO*", "times": "2", "rev-vdW-DF2": [-0.39, 0.61, 7.4, 8.5, 9.2], "r²SCAN+rVV10": [-0.12, 0.84, 4.9, 6.4, 7.5], "optB88-vdW": [-0.4, 0.62, 7.3, 8.4, 9.2], "RPBE": [-0.54, 0.52, 8.3, 9.2, 9.9], "bonds_at_the_saddle": "C–C 1.86 Å", "log10_prefactor": 13.8}, {"step": "CH2C(CH)O* → CH2CO* + CH*", "times": "2", "rev-vdW-DF2": [-0.19, 0.53, 8.0, 9.0, 9.7], "r²SCAN+rVV10": [0.01, 0.6, 7.3, 8.4, 9.2], "optB88-vdW": [-0.16, 0.54, 7.9, 8.9, 9.6], "RPBE": [-0.27, 0.49, 8.5, 9.4, 10.0], "bonds_at_the_saddle": "C–C 1.92 Å", "log10_prefactor": 13.7}, {"step": "CH2CO* → CHCO* + H*", "times": "2", "rev-vdW-DF2": [-0.42, 0.43, 10.0, 10.6, 11.0], "r²SCAN+rVV10": [-0.39, 0.49, 9.4, 10.1, 10.6], "optB88-vdW": [-0.33, 0.55, 8.8, 9.6, 10.2], "RPBE": [-0.35, 0.49, 9.4, 10.0, 10.5], "bonds_at_the_saddle": "C–H 1.39 Å", "log10_prefactor": 14.4}, {"step": "CHCO* → CO* + CH*", "times": "2", "rev-vdW-DF2": [-0.83, 0.31, 10.2, 10.8, 11.2], "r²SCAN+rVV10": [-0.58, 0.49, 8.3, 9.2, 9.8], "optB88-vdW": [-0.88, 0.3, 10.3, 10.9, 11.2], "RPBE": [-0.91, 0.24, 10.9, 11.4, 11.7], "bonds_at_the_saddle": "C–C 1.80 Å", "log10_prefactor": 13.5}, {"step": "CO* → CO(g)", "times": "4", "rev-vdW-DF2": [2.01, 2.01, -4.7, -1.1, 1.4], "r²SCAN+rVV10": [2.03, 2.03, -4.9, -1.3, 1.2], "optB88-vdW": [1.93, 1.93, -3.9, -0.4, 2.0], "RPBE": [1.48, 1.48, 1.0, 3.6, 5.4], "log10_prefactor": 16.5}, {"step": "CH2* → CH* + H*", "times": "2", "rev-vdW-DF2": [-0.38, 10.8, 11.2, 11.5], "r²SCAN+rVV10": [0.35, 10.0, 10.6, 11.0], "optB88-vdW": [-0.36, 0.31, 10.5, 10.9, 11.3], "RPBE": [-0.33, 0.32, 10.4, 10.9, 11.3], "bonds_at_the_saddle": "C–H 1.67 Å", "log10_prefactor": 13.7}, {"step": "2 CH* → C2H2*", "times": "3", "rev-vdW-DF2": [-0.32, 0.75, 5.0, 6.5, 7.4], "r²SCAN+rVV10": [-0.52, 0.66, 6.0, 7.3, 8.1], "optB88-vdW": [-0.28, 0.78, 4.6, 6.1, 7.2], "RPBE": [-0.31, 0.78, 4.7, 6.2, 7.2], "bonds_at_the_saddle": "C–C 1.90 Å", "log10_prefactor": 13.0}, {"step": "C2H2* → CHC* + H*", "times": "3", "rev-vdW-DF2": [0.31, 1.13, 2.9, 4.8, 6.1], "r²SCAN+rVV10": [1.13, 2.9, 4.8, 6.2], "optB88-vdW": [0.34, 1.17, 2.4, 4.4, 5.8], "RPBE": [0.39, 1.24, 1.7, 3.9, 5.3], "bonds_at_the_saddle": "C–H 1.77 Å", "log10_prefactor": 14.7}, {"step": "CHC* → C2* + H*", "times": "3", "rev-vdW-DF2": [1.3, 1.0, 3.1, 4.7], "r²SCAN+rVV10": [0.42, 1.28, 1.2, 3.3, 4.8], "optB88-vdW": [0.53, 1.35, 0.4, 2.6, 4.2], "RPBE": [0.57, 1.35, 0.4, 2.7, 4.3], "bonds_at_the_saddle": "C–H 1.46 Å", "log10_prefactor": 14.5}, {"step": "2 H* → H2*, with no saddle by assumption", "times": "7", "note": "Many starts of H2* fell apart as they relaxed on the learned potential PET-MAD, so the simulation lets it split and rejoin with no saddle, beside any path that has one. DFT didn't test that.", "reaction_energy_eV": {"rev-vdW-DF2": 0.82, "r²SCAN+rVV10": 0.85, "optB88-vdW": 0.79, "RPBE": 0.76}}, {"step": "H2* → H2(g)", "times": "7", "rev-vdW-DF2": [0.26, 0.26, 11.8, 12.2, 12.4], "r²SCAN+rVV10": [0.35, 0.35, 10.9, 11.4, 11.7], "optB88-vdW": [0.2, 0.2, 12.5, 12.7, 12.9], "RPBE": [0.0, 0.0, 13.0, 13.1, 13.1], "log10_prefactor": 14.4}, {"step": "Ni* → Ni(s)", "reaction_energy_eV": {"rev-vdW-DF2": -1.17, "r²SCAN+rVV10": -1.26, "optB88-vdW": -1.11, "RPBE": -1.05}}]}, {"dose": "H2", "sum": "7 H2(g) + 3 C2* → 5/2 C2H4(g) + CH4(g)", "steps": [{"step": "H2(g) → H2*", "times": "7", "rev-vdW-DF2": [-0.26, 0.0, 5.8, 5.7, 5.7], "r²SCAN+rVV10": [-0.35, 0.0, 5.8, 5.7, 5.7], "optB88-vdW": [-0.2, 0.0, 5.8, 5.7, 5.7], "RPBE": [0.0, 0.0, 4.2, 4.4, 4.5]}, {"step": "H2* → 2 H*, with no saddle by assumption", "times": "7", "note": "Many starts of H2* fell apart as they relaxed on the learned potential PET-MAD, so the simulation lets it split and rejoin with no saddle, beside any path that has one. DFT didn't test that.", "reaction_energy_eV": {"rev-vdW-DF2": -0.82, "r²SCAN+rVV10": -0.85, "optB88-vdW": -0.79, "RPBE": -0.76}}, {"step": "C2* + H* → CHC*", "times": "3", "rev-vdW-DF2": [0.79, 5.5, 6.9, 7.9], "r²SCAN+rVV10": [-0.42, 0.86, 4.7, 6.3, 7.4], "optB88-vdW": [-0.53, 0.82, 5.1, 6.6, 7.6], "RPBE": [-0.57, 0.78, 5.6, 7.0, 7.9], "bonds_at_the_saddle": "C–H 1.46 Å", "log10_prefactor": 13.8}, {"step": "CHC* + H* → C2H2*", "times": "3", "rev-vdW-DF2": [-0.31, 0.82, 5.1, 6.6, 7.7], "r²SCAN+rVV10": [0.84, 4.9, 6.5, 7.6], "optB88-vdW": [-0.34, 0.83, 4.9, 6.5, 7.6], "RPBE": [-0.39, 0.85, 4.8, 6.3, 7.5], "bonds_at_the_saddle": "C–H 1.77 Å", "log10_prefactor": 13.8}, {"step": "C2H2* + H* → CH2CH*", "times": "5/2", "rev-vdW-DF2": [0.68, 0.93, 3.0, 4.7, 6.0], "r²SCAN+rVV10": [0.66, 0.91, 3.1, 4.8, 6.0], "optB88-vdW": [0.59, 0.93, 3.0, 4.7, 6.0], "RPBE": [0.53, 0.88, 3.4, 5.1, 6.3], "bonds_at_the_saddle": "C–H 1.27 Å", "log10_prefactor": 12.9}, {"step": "CH2CH* + H* → C2H4*", "times": "5/2", "rev-vdW-DF2": [-0.02, 0.58, 7.2, 8.3, 9.1], "r²SCAN+rVV10": [-0.04, 0.58, 7.2, 8.4, 9.1], "optB88-vdW": [-0.08, 0.58, 7.1, 8.3, 9.1], "RPBE": [-0.13, 0.57, 7.3, 8.4, 9.2], "bonds_at_the_saddle": "C–H 1.75 Å", "log10_prefactor": 13.4}, {"step": "C2H4* → C2H4(g)", "times": "5/2", "rev-vdW-DF2": [1.1, 1.1, 5.0, 7.0, 8.3], "r²SCAN+rVV10": [1.29, 1.29, 3.0, 5.3, 6.9], "optB88-vdW": [1.01, 1.01, 5.9, 7.8, 9.0], "RPBE": [0.24, 0.24, 13.0, 13.1, 13.1], "log10_prefactor": 16.7}, {"step": "C2H2* → 2 CH*", "times": "1/2", "rev-vdW-DF2": [0.32, 1.07, 2.0, 4.0, 5.3], "r²SCAN+rVV10": [0.52, 1.18, 0.8, 2.9, 4.4], "optB88-vdW": [0.28, 1.07, 2.0, 4.0, 5.3], "RPBE": [0.31, 1.09, 1.8, 3.8, 5.2], "bonds_at_the_saddle": "C–C 1.90 Å", "log10_prefactor": 13.3}, {"step": "CH* + H* → CH2*", "rev-vdW-DF2": [0.38, 0.66, 6.4, 7.7, 8.6], "r²SCAN+rVV10": [0.65, 6.6, 7.9, 8.7], "optB88-vdW": [0.36, 0.67, 6.3, 7.6, 8.5], "RPBE": [0.33, 0.65, 6.6, 7.9, 8.7], "bonds_at_the_saddle": "C–H 1.67 Å", "log10_prefactor": 13.6}, {"step": "CH2* + H* → CH3*", "rev-vdW-DF2": [-0.02, 0.63, 6.8, 8.0, 8.9], "r²SCAN+rVV10": [-0.12, 0.62, 6.9, 8.1, 8.9], "optB88-vdW": [-0.07, 0.63, 6.8, 8.0, 8.9], "RPBE": [-0.12, 0.61, 7.0, 8.2, 9.0], "bonds_at_the_saddle": "C–H 1.74 Å", "log10_prefactor": 13.5}, {"step": "CH3* + H* → CH4*", "rev-vdW-DF2": [0.14, 0.92, 4.3, 6.1, 7.4], "r²SCAN+rVV10": [0.25, 1.09, 2.4, 4.6, 6.1], "optB88-vdW": [-0.02, 0.85, 5.0, 6.7, 7.9], "RPBE": [-0.42, 0.72, 6.4, 7.8, 8.9], "bonds_at_the_saddle": "C–H 1.56 Å", "log10_prefactor": 14.1}, {"step": "CH4* → CH4(g)", "rev-vdW-DF2": [0.13, 0.13, 11.5, 11.5, 11.5], "r²SCAN+rVV10": [0.16, 0.16, 11.1, 11.2, 11.3], "optB88-vdW": [0.17, 0.17, 11.0, 11.1, 11.2], "RPBE": [-0.08, 0.0, 13.0, 13.1, 13.0], "log10_prefactor": 12.7}]}]}, "competing_reactions": {"fastest_steps_of_each_reactant_and_ligand": {"Ni(acac)2*": [{"step": "Ni(acac)2* → Ni(CH3C(O)CHC(CH2)O)(acac)* + H*", "values": "as above"}, {"step": "Ni(acac)2* → Ni(acac)* + acac*", "note": "Its lowest proposed path only rose, with no saddle, so the barrier is a lower bound for that path.", "rev-vdW-DF2": [0.31, 0.6, 7.4, 8.6, 9.4], "r²SCAN+rVV10": [0.21, 0.39, 9.7, 10.5, 11.1], "optB88-vdW": [0.26, 0.52, 8.3, 9.3, 10.0], "RPBE": [-0.87, 0.25, 11.2, 11.7, 12.1], "log10_prefactor": 13.9}, {"step": "Ni(acac)2* + H* → Ni(acac)* + Hacac*", "note": "Its top is the highest of several saddles.", "rev-vdW-DF2": [0.78, 1.18, 0.7, 3.1, 4.9], "r²SCAN+rVV10": [0.92, 1.28, -0.3, 2.3, 4.2], "optB88-vdW": [0.71, 1.09, 1.6, 3.9, 5.5], "RPBE": [-0.58, 0.56, 7.3, 8.6, 9.5], "bonds_at_the_saddle": "Ni–O 2.45 Å, O–H 0.99 Å", "log10_prefactor": 13.6}, {"step": "Ni(acac)2* → Ni(acac)2(g)", "rev-vdW-DF2": [2.17, 2.17, -2.7, 1.5, 4.3], "r²SCAN+rVV10": [2.93, 2.93, -10.7, -5.2, -1.3], "optB88-vdW": [2.18, 2.18, -2.7, 1.4, 4.3], "RPBE": [-1.53, 0.0, 13.0, 13.1, 13.1], "log10_prefactor": 20.6}], "CH3CH2I*": [{"step": "CH3CH2I* → CH3CH* + H* + I*", "note": "Its top isn't a converged saddle, but is held where a learned potential's was. In DFT further bonds parted beyond its top. No minimum was found for CH3CHI*, whose pieces stand for it.", "rev-vdW-DF2": [-1.4, 8.9, 9.4, 9.7], "r²SCAN+rVV10": [-1.62, 0.25, 9.3, 9.7, 9.9], "optB88-vdW": [-1.26, 0.33, 8.5, 9.0, 9.4], "RPBE": [-0.99, 6.5, 7.4, 8.0], "log10_prefactor": 11.9}, {"step": "CH3CH2I* → C2H5* + I*", "note": "Its top isn't a converged saddle, but is held where a learned potential's was.", "rev-vdW-DF2": [-1.13, 7.9, 8.8, 9.4], "r²SCAN+rVV10": [-1.47, 0.41, 9.0, 9.6, 10.1], "optB88-vdW": [-1.04, 0.54, 7.6, 8.5, 9.1], "RPBE": [-0.8, 0.75, 5.4, 6.7, 7.6], "log10_prefactor": 13.2}, {"step": "CH3CH2I* → CH3CH2I(g)", "rev-vdW-DF2": [1.1, 1.1, 4.9, 6.8, 8.1], "r²SCAN+rVV10": [1.18, 1.18, 4.0, 6.1, 7.5], "optB88-vdW": [1.11, 1.11, 4.8, 6.7, 8.0], "RPBE": [0.15, 0.15, 13.0, 13.1, 13.1], "log10_prefactor": 16.5}], "H2*": [{"step": "H2* → 2 H*", "rev-vdW-DF2": [-0.82, 0.07, 13.0, 13.1, 13.1], "r²SCAN+rVV10": [-0.85, 0.07, 13.0, 13.1, 13.1], "optB88-vdW": [-0.79, 0.1, 12.8, 12.9, 12.9], "RPBE": [-0.76, 0.09, 12.9, 13.0, 13.0], "bonds_at_the_saddle": "H–H 1.13 Å", "log10_prefactor": 13.7}, {"step": "H2* → H2(g)", "values": "as above"}], "acac*": [{"step": "acac* → CH3C(O)CHC(CH2)O* + H*", "rev-vdW-DF2": [-0.05, 0.72, 7.3, 8.4, 9.2], "r²SCAN+rVV10": [-0.11, 0.85, 5.8, 7.2, 8.2], "optB88-vdW": [0.0, 0.74, 7.0, 8.2, 9.0], "RPBE": [0.05, 0.65, 7.9, 8.9, 9.7], "bonds_at_the_saddle": "C–H 1.47 Å", "log10_prefactor": 14.7}]}, "the_precursor_alone": {"about": "One dose and purge of the precursor on the clean face at 400 °C, in rev-vdW-DF2's simulation.", "gases_given_off_less_taken_up_per_nm2": {"H2(g)": 11, "CO(g)": 6.3, "Ni(acac)2(g)": -1.6, "CH2CO(g)": 0.056}, "left_on_each_nm2": {"C2*": 4.7, "C*": 0.093}, "one_of_its_routes": "Ni(acac)2(g) → Ni(s) + 4 CO(g) + 7 H2(g) + 3 C2*", "steps": [{"step": "Ni(acac)2(g) → Ni(acac)2*", "values": "as above"}, {"step": "Ni(acac)2* → Ni(CH3C(O)CHC(CH2)O)(acac)* + H*", "values": "as above"}, {"step": "Ni(CH3C(O)CHC(CH2)O)(acac)* → Ni(acac)* + CH3C(O)CHC(CH2)O*", "values": "as above"}, {"step": "Ni(acac)* → Ni(CH3C(O)CHC(CH2)O)* + H*", "values": "as above"}, {"step": "Ni(CH3C(O)CHC(CH2)O)* → Ni* + CH3C(O)CHC(CH2)O*", "values": "as above"}, {"step": "CH3C(O)CHC(CH2)O* → CH2C(O)CHC(CH2)O* + H*", "times": "2", "values": "as above"}, {"step": "CH2C(O)CHC(CH2)O* → CH2C(O)CHCO* + CH2*", "times": "2", "values": "as above"}, {"step": "CH2C(O)CHCO* → CH2C(CH)O* + CO*", "times": "2", "values": "as above"}, {"step": "CH2C(CH)O* → CH2CO* + CH*", "times": "2", "values": "as above"}, {"step": "CH2CO* → CHCO* + H*", "times": "2", "values": "as above"}, {"step": "CHCO* → CO* + CH*", "times": "2", "values": "as above"}, {"step": "CO* → CO(g)", "times": "4", "values": "as above"}, {"step": "CH2* → CH* + H*", "times": "2", "values": "as above"}, {"step": "2 CH* → C2H2*", "times": "3", "values": "as above"}, {"step": "C2H2* → CHC* + H*", "times": "3", "values": "as above"}, {"step": "CHC* → C2* + H*", "times": "3", "values": "as above"}, {"step": "2 H* → H2*, with no saddle by assumption", "times": "7", "values": "as above"}, {"step": "H2* → H2(g)", "times": "7", "values": "as above"}, {"step": "Ni* → Ni(s)", "values": "as above"}]}, "by_thermodynamics": {"about": "Each reactant's most favourable overall reaction by itself or with the film, whatever its rate, among the calculated solids and this network's gases, by rev-vdW-DF2's free energy at 300 °C.", "Ni(acac)2": {"reaction": "Ni(acac)2(g) → Ni(s) + 9/2 C(s) + 2 CO2(g) + 7/2 CH4(g)", "electronic energy, and free energy at 200, 300 and 400 °C with each gas at 1 bar, in eV": {"rev-vdW-DF2": [-2.75, -5.83, -6.41, -6.97], "r²SCAN+rVV10": [-2.54, -5.63, -6.2, -6.77], "optB88-vdW": [-2.71, -5.79, -6.37, -6.93], "RPBE": [-3.05, -6.14, -6.71, -7.27]}, "agreement": "The functionals agree on the sign at 300 °C, where they differ by up to 0.51 eV, or 8% of its mean size."}, "CH3CH2I": {"reaction": "1/2 Ni(s) + CH3CH2I(g) → 1/2 NiI2(s) + 3/4 C(s) + 5/4 CH4(g)", "electronic energy, and free energy at 200, 300 and 400 °C with each gas at 1 bar, in eV": {"rev-vdW-DF2": [-1.06, -1.09, -1.09, -1.08], "r²SCAN+rVV10": [-1.4, -1.42, -1.42, -1.42], "optB88-vdW": [-1.18, -1.21, -1.21, -1.2], "RPBE": [-0.65, -0.67, -0.67, -0.67]}, "agreement": "The functionals agree on the sign at 300 °C, where they differ by up to 0.75 eV, or 68% of its mean size."}, "H2": "none"}, "decomposition_in_the_gas": {"method": "Single points in Gaussian bases in our DFT code, on PBE0-D3(BJ) structures, for the single steps that a search with the learned potential OrbMol-v2 found likeliest. Saddles have transition-state theory's rates, and bonds that break without one a ceiling, from rejoining at every collision. The rates are for 10 Pa of the vapour in 100 Pa of N2, and are forward ones alone, so less is lost where the products rejoin. Surfaces, chains and routes of several steps aren't counted, and can be far faster. Against 5 measured rates of silanes' and aluminium alkyls' eliminations at high pressure, the rates were off by a mean factor of 18.1 in ωB97M-V, 19.8 in PBE0-D3(BJ) and 86.0 in r²SCAN-D4. As free-energy barriers, in ωB97M-V, 8 differences between them of over 0.2 eV (0.68 on average) were 29% off, and 100% had the right sign. So ωB97M-V missed our pass mark (tenfold, with differences under 50% off and 85% right in sign). No transition metal's rate was checked, nor the slowing at low pressure. These rates aren't in the simulation.", "Ni(acac)2": {"fastest_at_400_°C": "Ni(acac)2 → Ni(acac)(CH3) + CH3C(O)CHCO", "doubts": ["Some of these results are doubtful; see the notes after them."], "log10 of a ceiling on the calculated channels' forward rate per second at 200, 300 and 400 °C": {"ωB97M-V": [-10.2, -6.0, -3.0], "PBE0-D3(BJ)": [-9.4, -5.3, -2.4], "r²SCAN-D4": [-10.0, -4.3, -0.3], "ωB97M(2)": [-12.4, -6.2, -1.9], "CCSD(T)": [-10.5, -4.7, -0.6]}, "notes_on_the_results": {"doubts": ["The fastest channel, Ni(acac)2 → Ni(acac)(CH3) + CH3C(O)CHCO, needs a change of spin, so its real rate may be lower by many powers of ten.", "ωB97M-V's barrier of Ni(acac)2 → Ni(acac)(CH3) + CH3C(O)CHCO is 31 kJ/mol above CCSD(T)'s 192 (both electronic), so the main value is unsure."]}}, "CH3CH2I": {"fastest_at_400_°C": "CH3CH2I → C2H5 + I", "log10 of a ceiling on the calculated channels' forward rate per second at 200, 300 and 400 °C": {"ωB97M-V": [-9.1, -5.1, -2.4], "PBE0-D3(BJ)": [-9.4, -5.3, -2.5], "r²SCAN-D4": [-8.0, -4.2, -1.5], "ωB97M(2)": [-10.2, -6.0, -3.1], "CCSD(T)": [-10.0, -5.8, -3.0]}}, "H2": {"fastest_at_400_°C": "H2 → 2 H", "log10 of a ceiling on the calculated channels' forward rate per second at 200, 300 and 400 °C": {"ωB97M-V": [-39.8, -31.6, -25.8], "PBE0-D3(BJ)": [-38.0, -30.1, -24.5], "r²SCAN-D4": [-39.4, -31.3, -25.6], "ωB97M(2)": [-39.8, -31.6, -25.8], "CCSD(T)": [-40.2, -31.9, -26.1]}}}}, "simulated_growth": {"about": "Simulated every 25 °C. Growth is the metal's atoms a nm² in the last cycle, and counts from 0.15. It's unlimited, as in chemical vapour deposition, if it's over 30 or if a dose of the precursor by itself still deposits over a quarter as much after 200 to 1,900 s of it, on the shared steps, which lack any traps or routes that this cycle's add. That deposit may then still be changing, by tenfold or more. What one reactant deposits otherwise is named at about that share, and etching is a net loss of the metal. Such rates assume an endless supply of gas. Self-limited growth needn't be saturated, since the cycle may clear the residues that stop a reactant by itself. A window is where growth is self-limited, the metal's share of the deposit is within 9 at.% of the film's, the precursor doesn't go on depositing with its residues, and no foreign solid is named. One is named only if it's favoured at the end of every dose (in unlimited growth, of the precursor's), among the elements and the incomplete set of compounds, nearly all binary, that were calculated. The face also has to hold over one atom a nm² of each of its foreign elements, even if only in whole ligands, so a solid may be favoured within a window too. Of several, the one that gains most for each of its atoms is named, though another may be more stable. All four functionals put every checked deposition from a halide, a carbonyl or RuO4 too far uphill, by about half of its enthalpy's mean size, so a lack of growth, or etching, may be false even where they agree.", "doubt": "With no Hubbard U, rev-vdW-DF2 forms NiO from its elements with a static energy of -1.50 eV, 40% less in size than r²SCAN+rVV10's -2.51, so it may miss an oxide. The precursor's carbon has no sink in the model's main runs, so any that stays shuts the face, and limits the growth by assumption. A lack of deposition by the precursor alone, or a window's upper end, is therefore no sign that it's stable. In the other limit, if its carbon can also become graphite with no barrier, which may be too easy, the precursor alone first goes on depositing at 225 °C in rev-vdW-DF2. Only bare C atoms and chains become graphite, so any other fragments can jam the face, and delay that by over 100 K.", "rev-vdW-DF2": {"outcomes": {"50 to 150 °C": "no growth of Ni, with solid C favoured", "175 °C": "no growth of Ni", "200 to 650 °C": "self-limited growth"}, "°C": [100, 150, 200, 250, 300, 350, 400], "Ni in a cycle": [0, 0.012, 0.26, 1.3, 1.6, 1.6, 1.6], "Ni from the precursor alone, with no sink for its carbon": [0, 0, 0, 0, 0, 0, 0], "Ni from the precursor alone, if its residues can form solids, and its carbon graphite, with no barrier": [0, 0, 0.069, 2.1, 30, 280, 1900], "still_changing_in_the_last_cycle": "100 °C", "earlier_cycles_that_did_grow_where_the_last_doesn't,_if_ten_or_more": {"125 °C": 10}, "C left in broken ligands by its first dose": [9.5, 9.5, 9.4, 9.0, 9.5, 9.5, 9.5], "at_175_°C_where_the_cycles_give_no_growth": {"left_on_each_nm2": {"CO*": 8.9, "I*": 4.8}, "most_limiting_step": "CO* → CO(g), in the dose and purge of CH3CH2I. Its barrier on the bare face is 2.01 eV. Made ten times faster both ways, it raises the growth a few cycles later from 0.063 to 0.23, the most of 31 tried that pile up no residue. Over the last 20 of 200 more cycles the mean growth is 0.24 with that haste, and 0.063 without."}}, "r²SCAN+rVV10": {"outcomes": {"50 to 175 °C": "no growth of Ni", "200 to 650 °C": "self-limited growth"}, "°C": [100, 150, 200, 250, 300, 350, 400], "Ni in a cycle": [0.0059, 0.019, 0.53, 1.6, 1.6, 1.6, 1.6], "Ni from the precursor alone, with no sink for its carbon": [0, 0, 0, 0, 0, 0, 0], "Ni from the precursor alone, if its residues can form solids, and its carbon graphite, with no barrier": [0, 0.014, 0.41, 8.4, 110, 990, 6300], "C left in broken ligands by its first dose": [8.1, 9.5, 9.5, 9.5, 9.5, 9.5, 9.5], "at_175_°C_where_the_cycles_give_no_growth": {"left_on_each_nm2": {"CO*": 8.7, "I*": 5.3}, "most_limiting_step": "CO* → CO(g), in the dose and purge of Ni(acac)2. Its barrier on the bare face is 2.03 eV. Made ten times faster both ways, it raises the growth a few cycles later from 0.11 to 0.47, the most of 25 tried that pile up no residue. Over the last 20 of 200 more cycles the mean growth is 0.47 with that haste, and 0.11 without."}}, "optB88-vdW": {"outcomes": {"50 to 150 °C": "no growth of Ni, with solid C favoured", "175 °C": "self-limited growth, with solid C favoured", "200 to 650 °C": "self-limited growth"}, "°C": [100, 150, 200, 250, 300, 350, 400], "Ni in a cycle": [0.0058, 0.035, 0.64, 1.7, 1.7, 1.7, 1.7], "Ni from the precursor alone, with no sink for its carbon": [0, 0, 0, 0, 0, 0, 0], "Ni from the precursor alone, if its residues can form solids, and its carbon graphite, with no barrier": [0, 0.018, 0.35, 8.0, 100, 850, 5300], "still_changing_in_the_last_cycle": "100 °C", "C left in broken ligands by its first dose": [9.7, 9.5, 9.4, 9.4, 9.5, 9.5, 9.5], "at_150_°C_where_the_cycles_give_no_growth": {"left_on_each_nm2": {"CO*": 8.9, "I*": 4.8, "CHC*": 0.13}, "most_limiting_step": "CO* → CO(g), in the dose and purge of CH3CH2I. Its barrier on the bare face is 1.93 eV. Made ten times faster both ways, it raises the growth a few cycles later from 0.035 to 0.13, the most of 33 tried that pile up no residue. Over the last 20 of 200 more cycles the mean growth is 0.14 with that haste, and 0.035 without."}}, "RPBE": {"outcomes": {"50 to 650 °C": "no growth of Ni"}, "°C": [100, 150, 200, 250, 300, 350, 400], "Ni in a cycle": [0, 0, 0, 0, 0, 0, 0], "Ni from the precursor alone, with no sink for its carbon": [0, 0, 0, 0, 0, 0, 0], "Ni from the precursor alone, if its residues can form solids, and its carbon graphite, with no barrier": [0, 0, 0, 0, 0, 0, 0], "C left in broken ligands by its first dose": [0, 0, 0, 0, 0, 0, 0], "at_400_°C_where_the_cycles_give_no_growth": {"left_on_each_nm2": {"I*": 2.5}}}, "rev-vdW-DF2, if every adsorbate crowds every other": {"50 to 150 °C": "no growth of Ni, with solid C favoured", "175 to 250 °C": "no growth of Ni", "275 to 300 °C": "self-limited growth", "325 to 350 °C": "no growth of Ni", "375 to 650 °C": "self-limited growth"}, "rev-vdW-DF2, if a metal atom can join or leave the film with one halogen, as at a kink": {"50 to 150 °C": "no growth of Ni, with solid C favoured", "175 °C": "no growth of Ni", "200 to 650 °C": "self-limited growth"}}, "one_simulated_cycle": {"about": "Cycle 3 of rev-vdW-DF2's simulation at 300 °C, on each nm². Only the largest amounts are given.", "doses": [{"dose": "Ni(acac)2", "gases_given_off_less_taken_up": {"H2(g)": 10, "CO(g)": 6.3, "Ni(acac)2(g)": -1.6, "CH2CO(g)": 0.028}, "left_after_its_purge": {"I*": 4.7, "C2*": 3.5, "CHC*": 1.2}}, {"dose": "CH3CH2I", "gases_given_off_less_taken_up": {"H2(g)": 0.35, "CH3CH2I(g)": -0.09, "C2H2(g)": 0.04, "C2H4(g)": 0.039, "I2(g)": 0.023}, "left_after_its_purge": {"I*": 4.8, "C2*": 4.0, "CHC*": 0.69}}, {"dose": "H2", "gases_given_off_less_taken_up": {"H2(g)": -14, "CH4(g)": 4.8, "C2H4(g)": 2.3, "HI(g)": 0.039}, "left_after_its_purge": {"I*": 4.7}}]}, "simulated_window_up_to_400_°C": {"rev-vdW-DF2": "200 to 400 °C", "r²SCAN+rVV10": "200 to 400 °C", "optB88-vdW": "200 to 400 °C", "RPBE": "none", "agreement": "The functionals disagree on whether there is one.", "rev-vdW-DF2, if every adsorbate crowds every other": "275 to 300 and 375 to 400 °C", "rev-vdW-DF2, if a metal atom can join or leave the film with one halogen, as at a kink": "200 to 400 °C", "what the precursor's own deposition leaves of each window if its carbon can also become graphite with no barrier": {"rev-vdW-DF2": "200 °C", "r²SCAN+rVV10": "none", "optB88-vdW": "none"}, "caveat": "Within rev-vdW-DF2's window, a long dose of the precursor by itself favours solid C. It might go on decomposing on that solid, which the model can't show, so a real window may end far lower.", "solids_within_a_cycle": "At 300 °C rev-vdW-DF2 favours solid C after Ni(acac)2, by 1.00 eV an atom; and C after CH3CH2I, by 1.12 eV an atom. The model keeps such atoms on top, for another dose to remove, so a real film may be less pure, or that solid.", "self-limited growth, without the window's other conditions": {"rev-vdW-DF2": "200 to 400 °C", "r²SCAN+rVV10": "200 to 400 °C", "optB88-vdW": "175 to 400 °C", "RPBE": "none"}}}